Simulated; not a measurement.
{"formula": "Cr2TiTe4", "space_group": "C2/m", "property": "Bader charges", "method": {"name": "r²SCAN+rVV10, with Bader's analysis of the density", "program": "our DFT code", "known_error": "In our tests on over 100 crystals, our DFT code's and VASP's mean charges of an element differed by 0.01 e in the median, and by about 0.3 e at most, in perchlorates, where our DFT code's match a calculation with all the electrons."}, "notes": ["Sites are numbered by element in the order of the structure's list, and are given only where an element's atoms differ by 0.05 e or more.", "A Bader charge is not an oxidation state: in a salt it's usually smaller, and in an alloy it also counts how the atoms share the space.", "Our own script averages the atoms' charges, and gives any maximum of the density on a bond between two like atoms of a non-metal or metalloid to those atoms.", "Electrons between the atoms, as in an electride, count as an atom's unless the density has a maximum there.", "The values leave out spin–orbit coupling.", "The remaining notes are on the crystal's structure and ground state.", "r²SCAN+rVV10 can give a metal moments that are too large, or that the real one lacks, and can choose the wrong order."], "structure": {"cell": {"a": 14.369, "b": 3.937, "c": 7.02, "beta": 118.48}, "sites": [["Cr", "4i", 0.2594, 0, 0.2761], ["Ti", "2a", 0, 0, 0], ["Te", "4i", 0.1235, 0, 0.45], ["Te", "4i", 0.3667, 0, 0.0315]], "relaxed_in": "r²SCAN+rVV10", "starting_structure": "a calculated one from the Materials Project"}, "values": {"mean_charges_e": {"Cr": 0.97, "Ti": 1.35, "Te": -0.82}, "charges_of_unlike_sites_e": {"Te1": -0.75, "Te2": -0.9}, "mean_basin_volumes_Å3": {"Cr": 12.6, "Ti": 12.0, "Te": 34.3}}, "ground_state": {"method": "r²SCAN+rVV10", "program": "our DFT code", "energy_above_hull_meV_per_atom": 0, "magnetic_order": "ferromagnetic"}, "notes_on_the_results": {"notes": ["The remaining notes are on the crystal's structure and ground state.", "An estimate puts this formula's other structure higher. It rests on a stored DFT result in our DFT code's r²SCAN, shifted by a fit to the scale of our DFT code's r²SCAN+rVV10. Only the shift depends on a structure that a learned potential relaxed."]}, "run_times": {"this_property": ["Our DFT code, r²SCAN+rVV10 single point with Bader charges (7 atoms, 512 k-points, spin-polarised): 40 s on 16 vCPUs (AMD EPYC)."]}}